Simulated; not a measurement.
{"reaction": "Mg(CF3)2 → Mg(CF3) + CF3", "what": "Loss of CF3 from bis(trifluoromethyl)magnesium as a radical, in the gas", "ligands": {"CF3": "trifluoromethyl"}, "about": "Each species is calculated as one uncharged molecule in vacuum, in its lowest form found, whatever its form in a real solid, liquid or vapour. Molecules are chosen to fill series, and some have never been made.", "series": ["Loss of CF3 from M(CF3)2 as a radical, in the gas", "Loss of X from MgX2 as a radical, in the gas", "Loss of CF3 from Mg(CF3)Z as a radical, in the gas"], "method": {"program": "The DFT code, in Gaussian basis sets, with all electrons and scalar relativity (X2C).", "structures": "Shapes, conformers and spins were searched with the learned potential OrbMol-v2. The lowest few of each spin were then relaxed in PBE0-D3(BJ), which also gave the harmonic vibrations. That used x2c-TZVPPall on C and H, and the energies' basis on other atoms.", "energies": "Single points on those structures, each with a search for lower electronic states, in x2c-TZVPPall (quadruple zeta from K on) with added diffuse functions, and with no counterpoise correction. Open shells are unrestricted, and so is a singlet where that lowers it. Each species has the spin that is lowest in ωB97M-V, which is the main method. ωB97M(2) is a double hybrid.", "CCSD(T)": "On restricted Hartree–Fock orbitals, in x2c-TZVPPall, plus MP2's change on going to x2c-QZVPPall with added diffuse functions. Hf to Hg instead have cc-pwCVTZ-PP and cc-pwCVQZ-PP, with core potentials. The valence is correlated, with any shells just under it, and the rest is frozen. It isn't extrapolated to a complete basis.", "thermal_terms": "An ideal gas at 1 bar, of rigid rotors with PBE0-D3(BJ)'s unscaled harmonic vibrations. The entropy of modes under about 100 cm⁻¹ is damped by Grimme's formula. Only one conformer counts, so entropies and free energies of floppy molecules are rough. All the methods share these terms, and the spin–orbit shift.", "charges_and_bond_orders": "Intrinsic charges and spin populations come from the DFT code's own form of intrinsic atomic orbitals, and bond orders are Wiberg–Mayer indices in similar orbitals.", "spin_orbit_coupling": "Only degenerate radicals' first-order lowering is counted, from their PBE0 orbitals, or for a free atom from the DFT code's built-in PBE atom."}, "check_against_measurements": "This reaction counts as unchecked, as the check had too few cases like it. On 36 measured main-group bond enthalpies (nearly all to H, halogens or alkyls, and none of them to Ga or In), ωB97M-V is off by a mean of 10 kJ/mol (3.1%), and passes the marks that were set beforehand.", "check_of_the_search": "Of 139 random reactions that were searched again, with 2.5 times the effort and other random starts, 0 of 263 species and 2 of 32 saddles came out over 4 kJ/mol lower. The largest fall in a barrier was 41 kJ/mol (13%). The reaction enthalpies moved by a mean of 0.1 kJ/mol (0.04%). That leaves out 1 whose repeat hadn't ended.", "products_less_reactants": {"enthalpy_at_298_K_kJ_per_mol": {"ωB97M-V": 276.8, "PBE0-D3(BJ)": 242.8, "r²SCAN-D4": 236.2, "ωB97M(2)": 261.6, "CCSD(T)": 267.7}, "agreement": "The 5 values agree on its sign. They span 41 kJ/mol, or 15% of ωB97M-V's.", "its_parts_kJ_per_mol": {"ωB97M-V electronic energy": 280.5, "spin–orbit shift": 0.0, "PBE0-D3(BJ) zero-point energy": -2.2, "heating to 298 K": -1.4}, "PBE0-D3(BJ)_entropy_at_298_K_J_per_mol_K": 161, "ωB97M-V_Gibbs_energy_at_1_bar_kJ_per_mol": {"298 K": 229, "500 K": 194, "700 K": 159}, "D3(BJ)_dispersion's_part_of_PBE0's_value_kJ_per_mol": 2.5}, "the_broken_bond_in_PBE0-D3(BJ)": {"ligand": "CF3", "distances_Å": {"Mg–C": 2.14}, "bond_order": 0.42, "relaxed_force_constant_N_per_m": 151, "ligand's_intrinsic_charge_e": -0.71, "ligand's_Bader_charge_e": -0.8, "electronic_energy_to_part_the_unrelaxed_fragments_kJ_per_mol": 282, "their_relaxation_afterwards_kJ_per_mol": {"the rest": -1, "the ligand": -36}}, "ceilings_on_the_rate": {"method": "A rough ceiling, as no path was searched: the equilibrium constant, times the rate at which the two products would rejoin if every collision of hard spheres 5 Å across did so, and at most kT/h. A barrier to rejoining, a change of spin or the need to line up makes the real rate lower, perhaps by powers of ten. It's the forward rate alone, in the high-pressure limit, so a small molecule at a reactor's pressure can be far slower, and a surface far faster. The rates aren't checked against measurements, and an error of 10 kJ/mol changes one 8-fold at 300 °C. The methods share their entropies, whose error can be tenfold too, and isn't in the spread.", "200 °C": {"log10_of_the_rate_per_s": {"ωB97M-V": -12.1, "PBE0-D3(BJ)": -8.3, "r²SCAN-D4": -7.6, "ωB97M(2)": -10.4, "CCSD(T)": -11.1}, "spread_across_methods_in_powers_of_ten": 4.5, "in_ωB97M-V": {"set_by": "the products' parting", "ΔH_kJ_per_mol": 274, "log10_of_the_prefactor_of_exp(−ΔH/RT)_per_s": 18.1}}, "300 °C": {"log10_of_the_rate_per_s": {"ωB97M-V": -6.7, "PBE0-D3(BJ)": -3.6, "r²SCAN-D4": -3.0, "ωB97M(2)": -5.4, "CCSD(T)": -5.9}, "spread_across_methods_in_powers_of_ten": 3.7, "in_ωB97M-V": {"set_by": "the products' parting", "ΔH_kJ_per_mol": 272, "log10_of_the_prefactor_of_exp(−ΔH/RT)_per_s": 18.1}}, "400 °C": {"log10_of_the_rate_per_s": {"ωB97M-V": -3.0, "PBE0-D3(BJ)": -0.3, "r²SCAN-D4": 0.2, "ωB97M(2)": -1.8, "CCSD(T)": -2.3}, "spread_across_methods_in_powers_of_ten": 3.2, "in_ωB97M-V": {"set_by": "the products' parting", "ΔH_kJ_per_mol": 270, "log10_of_the_prefactor_of_exp(−ΔH/RT)_per_s": 18.0}}}, "species": [{"species": "Mg(CF3)2", "name": "bis(trifluoromethyl)magnesium", "formula": "C2F6Mg", "spin": "singlet", "starts_relaxed": {"by the learned potential": 16, "by DFT, until clearly higher": 2}, "in_PBE0-D3(BJ)": {"bonds_to_the_centre": [{"ligand": "CF3", "count": 2, "distances_Å": {"Mg–C": 2.14}, "bond_order": 0.42, "relaxed_force_constant_N_per_m": 151, "ligand's_intrinsic_charge_e": -0.71}], "angles_degrees": {"C–Mg–C": [180]}, "centre's_charge_e": {"intrinsic": 1.41, "Bader": 1.61}, "dipole_moment_D": 0.01, "highest_filled_level_eV": -8.11, "orbital_gap_eV": 6.4, "zero_point_energy_kJ_per_mol": 67.0, "entropy_at_298_K_J_per_mol_K": 413, "strongest_harmonic_infrared_bands_[cm⁻¹,km/mol]": [[190, 65], [455, 108], [501, 3], [1040, 859], [1148, 424]], "atoms_Å": "Mg 0.000 0.000 0.000; F -0.297 -2.336 1.786; C -0.459 -2.037 0.469; F -1.743 -2.379 0.178; F 0.314 -2.934 -0.201; F 1.652 2.450 0.038; C 0.457 2.038 -0.466; F 0.526 2.287 -1.802; F -0.461 2.918 0.018"}}, {"species": "Mg(CF3)", "name": "(trifluoromethyl)magnesium", "formula": "CF3Mg", "spin": "doublet", "⟨S²⟩_in_ωB97M-V": 0.753, "starts_relaxed": {"by the learned potential": 16, "by DFT, until clearly higher": 3}, "in_PBE0-D3(BJ)": {"bonds_to_the_centre": [{"ligand": "CF3", "count": 1, "distances_Å": {"Mg–C": 2.189}, "bond_order": 0.41, "relaxed_force_constant_N_per_m": 120, "ligand's_intrinsic_charge_e": -0.75}], "centre's_charge_e": {"intrinsic": 0.75, "Bader": 0.79}, "centre's_intrinsic_spin_population": 0.75, "dipole_moment_D": 3.88, "highest_filled_level_eV": -5.64, "orbital_gap_eV": 2.81, "zero_point_energy_kJ_per_mol": 32.5, "entropy_at_298_K_J_per_mol_K": 310, "strongest_harmonic_infrared_bands_[cm⁻¹,km/mol]": [[323, 33], [698, 2], [1034, 446], [1104, 327]], "atoms_Å": "Mg 0.000 0.000 0.000; F -0.845 0.442 -2.847; C -0.339 1.174 -1.816; F -1.216 2.201 -1.642; F 0.793 1.750 -2.308"}}, {"species": "CF3", "name": "trifluoromethyl radical", "formula": "CF3", "smiles": "F[C](F)F", "spin": "doublet", "⟨S²⟩_in_ωB97M-V": 0.752}], "run_times": ["search over shapes, conformers and spins, with the learned potential OrbMol-v2, 3 runs (4 to 9 atoms): 13 to 34 s each on 4 vCPUs (AMD EPYC).", "PBE0-D3(BJ) relaxations and vibrations, in the DFT code, 3 runs (4 to 9 atoms): 25 to 226 s each on 4 vCPUs (AMD EPYC, Intel Xeon).", "single points in four functionals, with PBE0's charges and bond orders, in the DFT code, 3 runs (4 to 9 atoms): 10 to 73 s each on 4 vCPUs (AMD EPYC).", "CCSD(T) in a triple-zeta basis, and MP2 in a quadruple-zeta one, in the DFT code (9 atoms): 111 s on 16 vCPUs (AMD EPYC).", "CCSD(T) in a triple-zeta basis, and MP2 in a quadruple-zeta one, in the DFT code (5 atoms): 63 s on 8 vCPUs (AMD EPYC).", "CCSD(T) in a triple-zeta basis, and MP2 in a quadruple-zeta one, in the DFT code (4 atoms): 17 s on 4 vCPUs (AMD EPYC).", "PBE0-D3(BJ) single points of the two unrelaxed fragments, in the DFT code (5 atoms): 7 s on 4 vCPUs (AMD EPYC)."]}